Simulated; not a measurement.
{"formula": "AuGeP2", "space_group": "I-42d", "property": "band gap", "method": {"name": "HSE06, without phonons or spin–orbit coupling, but for the values that name the coupling", "program": "dft", "known_error": "In our tests HSE06 closed several narrow gaps, of up to 0.3 eV, and an optical one of 0.75 eV. A zero can also be false where the real crystal has a lower symmetry."}, "values": {"band_gap_eV": 0.0, "band_gap_with_spin_orbit_eV": 0.0}, "structure": {"cell": {"a": 5.563, "c": 10.72}, "sites": [["Au", "4a", 0, 0, 0], ["Ge", "4b", 0, 0, 0.5], ["P", "8d", 0.2577, 0.25, 0.125]], "relaxed_in": "r²SCAN", "starting_structure": "a calculated one from the Alexandria database"}, "ground_state": {"method": "r²SCAN", "program": "dft", "energy_above_hull_meV_per_atom": 133, "band_gap_eV": 0.0, "band_gap_with_spin_orbit_eV": 0.0, "magnetic_order": "none"}, "notes_on_the_results": {"notes": ["When HSE06 is made self-consistent with spin–orbit coupling, there is still no gap."]}, "run_times": {"this_property": ["HSE06 single point with band energies (8 atoms, 5×5×5 k-mesh, bands at 8 k-points): 29 s on 16 vCPUs (AMD EPYC).", "r²SCAN+SOC single point with band energies (8 atoms, 200 k-points, with a search for the band edges over many further k-points): 15 s on 16 vCPUs (AMD EPYC).", "HSE06+SOC single point with band energies (8 atoms, 5×5×5 k-mesh, bands at 3 k-points): 3.8 min on 16 vCPUs (AMD EPYC).", "Together these used 72 vCPU-minutes."]}}